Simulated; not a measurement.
{"formula": "TlSrCl3", "space_group": "Cmcm", "property": "band gap", "method": {"name": "HSE06, without phonons or spin–orbit coupling, but for the values that name the coupling", "program": "dft", "known_error": "In our tests on ten halides of Tl or Pb, HSE06 without spin–orbit coupling missed the measured gap by 0.3 eV on average, either way."}, "notes": ["The change that spin–orbit coupling makes to the gap is from HSE06 made self-consistent with it.", "In our tests on five halides of Tl or Pb, HSE06's gap with the coupling was 0.4 to 1.0 eV narrower than the measured one.", "Coordinates of k are in the reciprocal axes of the conventional cell."], "structure": {"cell": {"a": 4.273, "b": 13.341, "c": 10.609}, "sites": [["Tl", "4c", 0, 0.2522, 0.25], ["Sr", "4a", 0, 0, 0], ["Cl", "4c", 0, 0.9229, 0.25], ["Cl", "8f", 0, 0.3605, 0.5525]], "relaxed_in": "r²SCAN+rVV10", "starting_structure": "a calculated one, made by putting other elements into a structure from the Materials Project or the Crystallography Open Database and relaxing it with the learned potential PET-OMat"}, "values": {"band_gap_eV": 4.89, "gap_type": "indirect", "valence_top_at": "Γ", "conduction_bottom_at": "zone-boundary point k = (0, 1, 0)", "least_direct_gap_eV": 5.14, "least_direct_gap_at": "zone-boundary point k = (0, 1, 0)", "band_gap_with_spin_orbit_eV": 4.69, "least_direct_gap_with_spin_orbit_eV": 4.93}, "ground_state": {"method": "r²SCAN+rVV10", "program": "dft", "energy_above_hull_meV_per_atom": 44, "band_gap_eV": 4.31, "band_gap_with_spin_orbit_eV": 4.08, "magnetic_order": "none"}, "run_times": {"this_property": ["HSE06 single point with band energies (10 atoms, 24 k-points, bands at 2 k-points): 16 s on 16 vCPUs (Intel Xeon Platinum 8488C).", "HSE06 single point (10 atoms, 12 k-points): 6 s on 16 vCPUs (AMD EPYC).", "HSE06+SOC single point (10 atoms, 12 k-points): 29 s on 16 vCPUs (Intel Xeon 6975P-C).", "Together these used 14 vCPU-minutes."]}}